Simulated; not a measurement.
{"formula": "Mg2Ge", "space_group": "Fm-3m", "property": "the elastic constants, and the bulk, shear and Young's moduli", "method": {"name": "small strains, starting from the crystal as relaxed in rev-vdW-DF2", "program": "VASP 6.6.1", "run_in": "rev-vdW-DF2", "as_run": ["VASP strained the relaxed crystal, in rev-vdW-DF2."], "in_general": "The cell is strained slightly along each independent direction, its atoms are relaxed, and the elastic constants are read from the stresses, in the ground state's own method and magnetic order. The moduli are Hill's means for a dense polycrystal at 0 K. They say how a perfect crystal gives at first, and nothing of when it yields or breaks. Our DFT code, VASP or ABINIT gives the forces and stresses, and our own scripts fit the constants to them. Outside our DFT code they also relax the atoms, and they correct VASP's stress for its cutoff."}, "notes": ["VASP strained the relaxed crystal, in rev-vdW-DF2."], "values": {"bulk_modulus_in_GPa": 51, "shear_modulus_in_GPa": 44, "Young's_modulus_in_GPa": 103}, "structure": {"cell": {"a": 6.382}, "sites": [["Mg", "8c", 0.25, 0.25, 0.25], ["Ge", "4a", 0, 0, 0]], "relaxed_in": "rev-vdW-DF2", "starting_structure": "a measured one from the Crystallography Open Database"}, "notes_on_the_results": {"notes": ["Elastic constants in GPa (atoms relaxed under strains of about 1%): C₁₁ = 111, C₁₂ = 21.7, C₄₄ = 43.4.", "A polycrystal, by Hill's mean: bulk modulus 51.5 GPa, shear modulus 43.9 GPa, Young's modulus 103 GPa, Poisson's ratio 0.17."]}, "run_times": {"this_calculation": ["The learned potential PET-OMat, finite-difference Hessian to precondition DFT's relaxation, 2 runs (3 atoms): 8 s each on 4 vCPUs (AMD EPYC).", "VASP, rev-vdW-DF2 relaxation in a fixed cell for the elastic constants, 2 runs (3 atoms, 16×16×16 k-mesh, 2 steps): 3.0 to 3.2 min each on 16 vCPUs (AMD EPYC).", "Together these used 99 vCPU-minutes."]}}